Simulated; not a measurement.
{"formula": "CoAgZn2", "space_group": "P4/mmm", "property": "magnetic ordering temperature, exchange couplings and magnons", "method": {"name": "r²SCAN linear response, with a classical Monte Carlo", "program": "The DFT code and UppASD 6.0.2"}, "notes": ["The spins are turned slightly, with all the electrons free to relax, and the energy is mapped on E = −Σ J e·e over pairs of unit vectors, so a positive J favours parallel spins.", "The Curie–Weiss temperature is much rougher than an ordering temperature, and can have the wrong sign where couplings compete.", "A coupling's neighbours are the number of such pairs that an atom of its first site has, on average.", "The remaining notes are on the crystal's structure and ground state.", "r²SCAN puts the magnetic metals Cr, Fe and Co too low in energy beside many of their compounds, so one that has been made can seem unstable, most of all where that element is among its competing phases.", "r²SCAN can give a metal moments that are too large, or that the real one lacks, and can choose the wrong order."], "caution": "Some of these results are doubtful; see the notes after them.", "structure": {"cell": {"a": 2.961, "c": 6.263}, "sites": [["Co", "1a", 0, 0, 0], ["Ag", "1b", 0, 0, 0.5], ["Zn", "2h", 0.5, 0.5, 0.2157]], "relaxed_in": "r²SCAN", "starting_structure": "a calculated one from the Alexandria database"}, "values": {"neel_temperature_K": 350, "mean_field_temperature_K": 634, "curie_weiss_temperature_K": -860, "model_keeps_the_order": true, "magnon_bandwidth_meV": 284, "fastest_magnon_speed_km_per_s": 96, "slowest_magnon_speed_km_per_s": 35, "mean_spins_with_what_they_induce_μB": {"Co": 1.36}, "chief_couplings": [{"pair": "Co–Co", "distance_Å": 2.96, "neighbours": 4, "spins": "opposed", "J_meV": -45.9}, {"pair": "Co–Co", "distance_Å": 4.19, "neighbours": 4, "spins": "parallel", "J_meV": -7.6}, {"pair": "Co–Co", "distance_Å": 6.26, "neighbours": 2, "spins": "parallel", "J_meV": 5.2}, {"pair": "Co–Co", "distance_Å": 6.93, "neighbours": 8, "spins": "opposed", "J_meV": -1.2}]}, "ground_state": {"method": "r²SCAN", "program": "dft", "energy_above_hull_meV_per_atom": 52, "magnetic_order": "antiferromagnetic"}, "notes_on_the_results": {"notes": ["With all its spins parallel, the crystal lies 89 meV per spin above this order in r²SCAN, which is far less than in the model. So its spins don't follow the model, and none of these values can be relied on.", "In this calculation it is a metal.", "All of one atom's couplings add up to: Co +164 meV. In such a sum each counts as positive where it favours this order. The model fades them out between 12 and 24 Å, and each sum is of the faded ones, though the chief couplings are given whole. In the model, parallel spins lie 193 meV per spin above this order, with the structure held.", "In the model this order is stable against every small turn, so no spiral, canting or other order lies lower.", "The magnons are from linear spin-wave theory without anisotropy. The higher magnons would be broadened by the electrons' spin flips.", "The response is on a k-mesh of 864 points, with a smearing of 0.1 eV.", "A metal's distant couplings converge slowly. In our test on 142 metals of up to 16 atoms, by the force theorem, a k-mesh 1.5 times as fine, with the couplings faded out by 36 Å, changed the mean-field temperature by a median 1%. It changed those stiffnesses and magnon speeds that we would give as values by a median 3%, and one in ten by over 14%, and it reversed the order's stability against small turns in 9 of the metals."]}, "run_times": {"this_property": ["r²SCAN single point (8 atoms, 150 k-points, spin-polarised, light settings): 7 s on 4 vCPUs (AMD EPYC).", "r²SCAN single point with exchange couplings (8 atoms, 864 k-points, spin-polarised): 7.5 min on 4 vCPUs (Intel Xeon).", "UppASD, classical Heisenberg Monte Carlo temperature scan with the model's ground state and spin waves (2 spins and 1,050 couplings per cell, supercells of some thousands of spins): 7.2 min on 2 vCPUs (AMD EPYC).", "Together these used 45 vCPU-minutes."]}}